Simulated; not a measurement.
{"formula": "LiMgAsO4", "space_group": "Pnma", "property": "surface energy and band edges", "of": {"face": "(0 1 0)", "termination": "half a plane of Li, with O at 0.19 Å beneath it as cut"}, "method": {"name": "r²SCAN on a slab, with HSE06 for the band edges that are marked so", "program": "dft", "known_error": "In our tests on ten faces, ionisation energies were on average 0.4 eV off in HSE06 and 0.8 in r²SCAN, and up to 1.1 and 1.7 too low (MgO), and seven faces' affinities 0.3 and 0.4 eV off on average, and up to 0.9 and 1.2; the surface energy is untested."}, "notes": ["The band edges are the crystal's own, and leave out the face's states in the gap.", "The cut leaves half of one plane on each side, and a face that ends in a whole plane can have very different values.", "The cut breaks 11.9 Li–O (2.10 to 2.23 Å) and 7.9 Mg–O (2.06 Å) bonds per nm², for the two new faces together.", "The slab is bare and stoichiometric. A learned potential (PET-OMat) chose its cut and starting positions, from which r²SCAN relaxed it, with its middle held. A reconstruction may have been missed.", "The remaining notes are on the crystal's structure and ground state.", "The gap in r²SCAN is typically 20 to 30% too narrow, by our tests."], "structure": {"cell": {"a": 10.404, "b": 5.958, "c": 4.866}, "sites": [["Li", "4a", 0, 0, 0], ["Mg", "4c", 0.2257, 0.25, 0.4921], ["As", "4c", 0.4063, 0.25, 0.9325], ["O", "4c", 0.0555, 0.25, 0.7046], ["O", "4c", 0.4026, 0.25, 0.2766], ["O", "8d", 0.1701, 0.531, 0.2773]], "relaxed_in": "r²SCAN", "starting_structure": "a calculated one from the Materials Project", "slab": {"atoms": 84, "thickness_A": 17.9, "surface_cell": {"a": 4.87, "b": 10.4, "gamma": 90.0}}}, "values": {"surface_energy_J_per_m2": 0.85, "ionisation_energy_eV": 7.39, "electron_affinity_eV": 2.82, "ionisation_energy_hse06_eV": 8.26, "electron_affinity_hse06_eV": 2.47, "gap_at_face_eV": 3.91, "filled_surface_states_above_valence_top_eV": 0.67, "tensile_surface_stress_averaged_over_directions_N_per_m": -0.1, "outer_atoms_move_out_from_slab_middle_A": {"Li": -0.08}}, "ground_state": {"method": "r²SCAN", "program": "dft", "energy_above_hull_meV_per_atom": 3, "magnetic_order": "none"}, "notes_on_the_results": {"notes": ["Another cut of this face gives 0.81 J/m², as the mean of its two sides."]}, "run_times": {"this_property": ["The learned potential PET-OMat, first guess at the structure, which DFT may not use (28 atoms): 7 s on 4 vCPUs (Intel Xeon).", "The learned potential PET-OMat, screening and relaxations of candidate slabs, 4 runs: from 2.8 min (at most 128 atoms, 1 face) to 10 min (at most 128 atoms, 12 faces) on 16 vCPUs, summing to 22 min.", "r²SCAN single point, 12 runs: from 7 s (56 atoms, 30 k-points) to 2.3 min (168 atoms, 6 k-points, cell with vacuum) on 16 vCPUs, summing to 9.2 min.", "r²SCAN single point, 5 runs (28 atoms): from 16 s (50 k-points) to 33 s (20 k-points, cell with vacuum) on 4 vCPUs (Intel Xeon), summing to 1.9 min.", "r²SCAN relaxation in a fixed cell, 8 runs (cell with vacuum): from 7 s (28 atoms, 12 k-points, 5 steps) to 2.9 min (168 atoms, 4 k-points, 6 steps) on 16 vCPUs, summing to 9.7 min.", "r²SCAN single point with band energies, 4 runs (cell with vacuum): from 51 s (56 atoms, 20 k-points, bands at 28 k-points) to 4.4 min (168 atoms, 6 k-points, bands at 12 k-points) on 16 vCPUs, summing to 8.8 min.", "r²SCAN single point with band energies, 2 runs (28 atoms, bands at 1 k-point): 7 s (16 k-points) and 15 s (30 k-points) on 4 vCPUs.", "HSE06 single point, 5 runs: from 21 s (28 atoms, 16 k-points) to 10 min (112 atoms, 4 k-points, cell with vacuum) on 16 vCPUs, summing to 14 min.", "Together these used 17 vCPU-hours.", "These runs were for 4 cuts of its faces together."]}}